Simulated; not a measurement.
{"formula": "Mg14NbZn", "space_group": "Amm2", "property": "Bader charges", "method": {"name": "r²SCAN, with Bader's analysis of the density", "program": "our DFT code", "known_error": "In our tests on over 100 crystals, our DFT code's and VASP's mean charges of an element differed by 0.01 e in the median, and by about 0.3 e at most, in perchlorates, where our DFT code's match a calculation with all the electrons."}, "notes": ["A Bader charge is not an oxidation state: in a salt it's usually smaller, and in an alloy it also counts how the atoms share the space.", "Our own script averages the atoms' charges, and gives any maximum of the density on a bond between two like atoms of a non-metal or metalloid to those atoms.", "Electrons between the atoms, as in an electride, count as an atom's unless the density has a maximum there.", "The remaining notes are on the crystal's structure and ground state.", "r²SCAN can give a metal moments that are too large, or that the real one lacks, and can choose the wrong order."], "caution": "Some of these results are doubtful; see the notes after them.", "values": {"mean_charges_e": {"Mg": null, "Nb": -5.03, "Zn": -1.82}, "mean_basin_volumes_Å3": {"Mg": 15.7, "Nb": 68.9, "Zn": 33.9}, "electrons_outside_the_atoms_per_formula_unit": null}, "structure": {"cell": {"a": 10.045, "b": 6.216, "c": 10.924}, "sites": [["Mg", "2a", 0, 0, 0], ["Mg", "2a", 0, 0, 0.5006], ["Mg", "4c", 0.2525, 0, 0.163], ["Mg", "4c", 0.2577, 0, 0.6627], ["Mg", "4d", 0, 0.2488, 0.7516], ["Mg", "4e", 0.5, 0.2463, 0.2528], ["Mg", "8f", 0.26, 0.2472, 0.919], ["Nb", "2b", 0.5, 0, 0.0045], ["Zn", "2b", 0.5, 0, 0.4979]], "relaxed_in": "r²SCAN", "starting_structure": "a calculated one from the Alexandria database"}, "ground_state": {"method": "r²SCAN", "program": "our DFT code", "energy_above_hull_meV_per_atom": 88, "magnetic_order": "antiferromagnetic"}, "notes_on_the_results": {"notes": ["The density has maxima away from the nuclei, whose 1.83 electrons per formula unit belong to no atom.", "Some are so faint that a small change of the density could remove them. Mg has +0.62 e with them and about +0.49 without, so its charge is not settled.", "The basins leave out 5% of the cell, where the density is under 0.001 electrons per bohr³ or belongs to no atom."]}, "run_times": {"this_property": ["Our DFT code, r²SCAN single point with Bader charges (32 atoms, 324 k-points, spin-polarised): 4.8 min on 16 vCPUs (Intel Xeon)."]}}